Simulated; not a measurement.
{"formula": "Sc2O3", "space_group": "C2/m", "property": "point defect", "of": {"defect": "interstitial Li"}, "method": {"name": "HSE06 supercell at one k-point, with the atoms held where r²SCAN left them after a search in PBEsol, and corrected for its size", "program": "VASP 6.6.1, with our DFT code for the band gap and the permittivities, and pydefect 0.10.1 for the correction"}, "notes": ["Charges from +1 to −1 were calculated, in a supercell of 75 atoms whose images lie 9.5 Å apart. There, at one mean-value k-point, away from Γ, VASP relaxed eight defect structures with PBEsol, and then, with r²SCAN, the best at each charge that the defect held. A relaxation stops, often at its first step in the second functional, once it is predicted to gain under 4 meV more in the first or 8 meV in the second, and that gain is counted. One that runs out of steps may have up to 50 meV left. The size correction (after Kumagai and Oba) uses a static permittivity of 22 to 26 by axis.", "Only its likeliest places were calculated, so a lower one may have been missed. Only the nearest neighbours are listed, so longer bonds may be left out.", "The remaining notes are on the crystal's structure and ground state.", "The gap in r²SCAN is typically 20 to 30% too narrow, by our tests."], "caution": "Some of these results are doubtful; see the notes after them.", "structure": {"cell": {"a": 13.244, "b": 3.192, "c": 7.995, "beta": 100.61}, "sites": [["Sc", "4i", 0.1358, 0, 0.4867], ["Sc", "4i", 0.1917, 0, 0.1365], ["Sc", "4i", 0.4689, 0, 0.184], ["O", "2a", 0, 0, 0], ["O", "4i", 0.033, 0, 0.6586], ["O", "4i", 0.2907, 0, 0.3785], ["O", "4i", 0.3263, 0, 0.0349], ["O", "4i", 0.3741, 0, 0.7206]], "relaxed_in": "r²SCAN", "starting_structure": "a calculated one from the Open Quantum Materials Database"}, "values": {"host_band_gap_eV": 5.23, "stable_charges": [1, 0], "further_charges_may_be_stable": true, "transition_levels": [{"charges": "+1/0", "above_valence_band_eV": null, "below_conduction_band_eV": null}]}, "ground_state": {"method": "r²SCAN", "program": "our DFT code", "energy_above_hull_meV_per_atom": 66, "magnetic_order": "none"}, "notes_on_the_results": {"notes": ["VASP then ran HSE06 on two of the defect's structures and on the perfect cell, with the atoms held. Those are the states that were stable in r²SCAN or might become so, and the hybrid hasn't tested any other charge. The valence-band top is the perfect cell's highest level, moved by r²SCAN's step from its k-point to the true top, and the gap of 5.2 eV is HSE06's by our DFT code.", "As the Fermi level rises through the gap, the defect's charge goes from +1 to 0. (+1/0) isn't settled: at a charge of 0, the study in r²SCAN, with self-interaction taken out, traps its electron, and the hybrid binds it less than that study does, and by under 0.6 eV if at all, on a structure from that study. It isn't known whether the defect can turn negative.", "Counting from the valence-band top, the study from r²SCAN's energies, in the same gap, has (+1/0) at 4.73 eV. That study's energy at a charge of 0 isn't plain r²SCAN's, whose self-interaction tends to spread a carrier. The trapped electron's energy is taken from its orbital, as calculated in the same structure without that carrier. Not all of that study's levels are settled.", "At a charge of +1, it has 5 O at 1.86 to 2.09 Å.", "With self-interaction taken out, the study in r²SCAN traps an electron 0.50 eV from the conduction-band bottom, at a charge of 0. Methods can differ by half an eV or more on such a carrier, even on one structure.", "These further numbers aren't settled. A state at a charge of 0 isn't counted, since a carrier is bound less than in r²SCAN with its self-interaction taken out. If it is counted, then by HSE06's own states, at +1 and 0, (+1/0) lies 0.19 eV below the conduction-band bottom. The energy of so spread an electron depends on the cell. At its one k-point, the perfect crystal's lowest empty level lies 0.12 eV above the conduction-band bottom, and the electron gains up to 0.16 eV by exchange with itself.", "No starting structure put a second electron into the first one's distortion, so a state with two may lie lower than any here, which would deepen its level or add one.", "HSE06 often makes so wide a gap too narrow, by a few tenths of an eV or, in the widest, by over 2 eV, so levels may lie further from one edge or both than is given, and one just inside the true gap may be missed.", "The remaining notes are on the crystal's structure and ground state.", "The crystal lies 66 meV per atom above another structure of this formula, a measured one (COD 4501808) in space group Ia-3."], "on_the_method": {"known_error": "This sort of defect wasn't checked systematically, but donors' levels deeper than 0.1 eV were 0.3 eV from measured ones on average, and anion vacancies' 0.5 eV."}}, "run_times": {"this_property": ["Our DFT code, r²SCAN single point (15 atoms, 60 k-points): 5 s on 4 vCPUs (Intel Xeon 6975P-C).", "Our DFT code, HSE06 single point with band energies (15 atoms, 36 k-points, bands at 4 k-points): 59 s on 16 vCPUs (AMD EPYC).", "Our DFT code, r²SCAN single point with band energies (15 atoms, 144 k-points, bands at 4 k-points): 13 s on 4 vCPUs (Intel Xeon 6975P-C).", "Our DFT code, r²SCAN DFPT Γ-point phonons, permittivity and Born charges with their ground state (15 atoms, 60 k-points, further k-points of its own for the field's response): 23 s on 16 vCPUs (AMD EPYC).", "pydefect, finite-size charge corrections, 16 runs: 2 to 3 s each on 4 vCPUs, summing to 39 s.", "Its runs, timed or not, include those on the perfect crystal, and the semilocal search for the defect's structures."]}}